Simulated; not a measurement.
{"title": "Selective deposition: MoO₂Cl₂ [dichlorodioxomolybdenum] on a layer of the inhibitor SiMe₃(NMe₂) [(dimethylamino)trimethylsilane] on bare C54-TiSi₂(001)", "layer": {"each_molecule_binds_by": "SiMe₃(NMe₂) → SiC₅H₁₄N* + H*", "molecules_in_the_full_cell": 2, "molecules_per_nm2": 1.3, "note": "The layer is taken as given here, whether or not it would form and last at a process's temperature."}, "notation": "A star marks what is bound to the surface, and an inhibitor's group is written as its formula in square brackets.", "series": [{"series": "Selective deposition: MoO₂Cl₂ [dichlorodioxomolybdenum] on a layer of SiMe₃(NMe₂) [(dimethylamino)trimethylsilane] on each surface", "what_changes": "the surface"}, {"series": "Selective deposition: each precursor on a layer of SiMe₃(NMe₂) [(dimethylamino)trimethylsilane] on bare C54-TiSi₂(001)", "what_changes": "the precursor"}, {"series": "Selective deposition: MoO₂Cl₂ [dichlorodioxomolybdenum] on a layer of each inhibitor on bare C54-TiSi₂(001)", "what_changes": "the inhibitor"}], "method": {"slab": "The slab was cut from the bulk crystal, with 4 atomic layers. The lowest 2 are held at the bulk's places. Learned potentials proposed the layer's packing. For this record DFT relaxed all but the 48 held atoms of the slab's 140 (Ti₃₂Si₆₆C₁₀H₃₀N₂), in a periodic cell of 12.55 by 12.62 Å at 98° (1.57 nm²) that is 25 Å high. Those atoms and that height are the full layer's.", "dft": "Plane-wave PAW DFT, with a cutoff of 540 eV (around which the plane waves fade out), a 2×2 mesh of k-points shifted from Γ by 0.5 and 0.5 of a step, Gaussian smearing of 0.2 eV and a dipole correction. Each gas is one molecule in a box, at the same cutoff. Structures were converged on r²SCAN+rVV10's own forces, to 0.05 eV/Å, or at worst 0.1, unless a doubt says otherwise, by our optimiser, in which a learned potential only chooses the next point. Each energy is then a single point with a search for lower electronic states, magnetic ones included. The values in optB88-vdW and rev-vdW-DF2 are such single points on r²SCAN+rVV10's structures, and not those methods' own minima or saddles.", "search": "The structures were proposed by the potential PET-MAD (PET-MAD-S 1.6, learned from r²SCAN without spin), with D3(BJ) added. For binding, the whole precursor was dropped on the layer from up to 32 starts, and the lowest were briefly annealed with the layer. A reaction's own start counts as bound too, unless the potential's way in to it has a hump that would hinder it. A lower start behind such a hump is noted, or listed as a reaction if it binds by over 1.8 eV. Each search's energies count from the lowest, in DFT, of a few forms of the layer alone, among them any lower one that it had itself made. These reactions were searched, unless a note says otherwise: the sort that is fastest on the clean face and up to two others, at the roomiest places that the layer leaves, and the likeliest of a few sorts of attack on the inhibitor. For each, the precursor was lowered into the layer from up to 32 starts, held with its bonds half made, and annealed. The lowest structures were climbed to saddles, or scanned along those bonds. Where the top was low, the precursor was also drawn back out by stages, to look for a higher point on its way in. DFT then converged the best path's top and its products, but didn't follow the path between them. A saddle has a negative curvature in DFT along the reacting bonds, and may have soft unstable motions besides. Where none was reached, the top is a structure that springs held, without the springs' energy, which can lie above or below the true saddle. Where the way in has a top too, the values are for the one whose free energy at 500 K is estimated to be higher, and each rate takes whichever is higher by its own method and temperature. A second learned potential also annealed some of the best structures, and its structure is used where DFT found that clearly lower. A lower pose or path, or another reaction altogether, may exist.", "warnings": "The optimiser's points go through the program's interface for dynamics, which can warn of a trajectory's energy whenever the search jumps to an unrelated structure. A real change of electronic state at a given structure shows against its single point, and is then listed as a doubt.", "states": "All of these are r²SCAN+rVV10's, unless a key names another method. An atom's number is its place in the cell, and a bonded neighbour is any atom within about 1.3 times the sum of the covalent radii, which at a saddle can be a mere contact. Energies count from the surface before the step, with any arriving gas far away. The dipole is the whole cell's, and is positive where its positive end is on top. The room above a site is the mean distance to the inhibitors' nearest heavy atom from points 1.5, 3 and 4.5 Å above it, each counted up to 6 Å. Positions are those of the precursor and the atoms that hold it, with the vacuum along +z.", "rates": "Rates are by transition-state theory, from each named method's energies on r²SCAN+rVV10's structures, with a value for each temperature. The spread is the range of the methods' logarithms. rev-vdW-DF2 and optB88-vdW are close kin, so their agreement shows little. Gases are ideal, with their translation, rigid rotation, symmetry number and spin. Vibrations from the clean face are r²SCAN+rVV10's harmonic ones for the same sort of state without the inhibitor, so they leave out any entropy that crowding takes. Estimated vibrations come from a rule of ours, which turns a gas's rigid motions into soft vibrations and is fitted to calculated ones, so their prefactors are only typical ones. On 919 calculated states, most of them outside that fit, it misses the free energy's thermal part by 12% on average (about 13-fold in a rate at 280 °C), and by far more with bulky ligands, so it's shifted to match a like calculated state where there is one. Every site is taken to cover 0.2 nm², to match the calculated one, to ignore its neighbours and to trap each molecule that strikes it while it's empty. Desorption follows from that by detailed balance. “At once” marks a constant over kT/h, about 10¹³ s⁻¹, where this theory fails and no spread is given. A reaction's rate is how fast an unreacted site is converted for good, if that were its only reaction. A product can fall back until its by-product leaves, or until a further step uses it up, which is assumed to take a second. Only the time that a site spends unreacted is counted, so a rate can exceed that step's. A reaction with no barrier, whose product lies below the bound molecule, is taken straight from the gas, with no wait as that molecule, so its rate is an upper limit. The rate includes the wait for a molecule, so it can't exceed the collisions, and methods that all reach that limit may still differ on the barrier. Tunnelling, other conformers and a weakly bound molecule's free gliding are left out, so the spread isn't the whole error. These are single steps on an ideal face, and not rates of growth."}, "known_errors": ["This method's transition states missed our check against measurements: r²SCAN+rVV10 put 18 of 19, mostly of small molecules on silicon and metals, lower against the gas than experiments do, and was off by 0.38 eV on average (76% of their mean size, or 3.7 decades in a rate at 250 °C), and rev-vdW-DF2 by 0.30 eV (59%). A second check judged r²SCAN+rVV10's mean errors by pass marks that we fixed beforehand. Its measurements are mostly of small molecules, and its desorptions mostly of weakly bound ones, near 200 K. The 55 free-energy barriers to desorption from metals were 22% off, mostly too high, which passes, but is no better than guessing one value for all (rev-vdW-DF2 was 30% off, mostly too low, and misses). Without Au and Ag r²SCAN+rVV10's error is 32%, which would miss. The 31 on bare oxides and graphite were 18% off, which passes (rev-vdW-DF2 was 29% off, and misses). The 20 prefactors of desorption were 1.5 decades off, mostly too high, which only just passes, but is no better than guessing one value for all. The 16 free-energy barriers to a first reaction on metals were 26% off, mostly too low, which misses (rev-vdW-DF2 was 26% off, mostly too low, and misses). The 14 free-energy barriers to a layer's decomposition on metals were 51% off, mostly too high, which misses, and is no better than guessing one value for all (rev-vdW-DF2 was 50% off, and misses). The worst was four times too high, in a perfect layer that left its fragments no free site, and 3 more layers gave no value. The 10 chances that a precursor reacts at a collision were 4.2 decades off, too high in 8, which misses, and is no better than guessing one value for all (rev-vdW-DF2 was 4.0 decades off, too high in 8, and misses). About half of those references are our estimates from the dose that saturates a face, whereas the calculation is for its best site. The 12 chances that H₂ or CH₄ reacts at a collision with a metal were 1.6 decades off, too high in 12, which passes (rev-vdW-DF2 was 1.0 decades off, too high in 10, and passes). The 43 full layers' densities were 27% off, which misses. On metals the outcome was right for 42 of 43 molecules that react on heating, and 18 of 27 that leave whole, which misses. Another 5 of its slowest cases hadn't ended. No rate was checked for a precursor of Mo, Ru or Hf, on a native oxide, or for any precursor on a layer.", "The layer is one packing in a small periodic cell, on an ideal slab, and a missing molecule repeats in every cell. A real layer has a range of gaps, and boundaries and dirt, and can spread aside to make room. A co-reactant can also change it, as by hydrolysing a silane's remaining ligands. So these numbers don't say whether a real film grows. No barrier in a layer has been checked against a measurement.", "Forty cases on layers were searched again, from another seed and with twice the effort. In r²SCAN+rVV10, 76 bound states moved by 0.06 eV on average (5% of the binding), and three were lower by 0.2 to 0.9 eV. 126 reactions' tops moved by 0.15 eV (13% of their mean distance from the gas's level): 12 were lower by 0.2 to 1.3 eV, and 14 higher by 0.2 to 1.0. So the fastest rate at 250 °C moved over a hundredfold on 17 of 75 faces. Both searches share their potentials and their rules for sites, and can miss the same path.", "Outside the rates, energies are electronic ones, extrapolated to no smearing, with no zero-point, thermal or entropy terms and no spin–orbit coupling. They hold for this slab and coverage, and the slab's size wasn't varied for this case.", "These are calculated steps on ideal slabs, and no forecast of whether or where a film grows, even where the methods agree. A rule that we built on such steps called 22 of 50 published cases of selective deposition rightly (44%), where always saying “no selectivity” gets 25.", "The TiSi₂(001) slab isn't in its lowest form. The values here count from the slab as it was prepared, unless they say otherwise. We didn't test whether a state has taken a lower form."], "on_the_full_layer": {"the_layer_alone": {"room_above_the_roomiest_site_Å": 4.3, "work_function_eV": 2.77, "dipole_e_Å": 0.97}, "binding": {"value": {"quantity": "adsorption energy of the whole precursor, which is negative where it binds", "eV": {"r²SCAN+rVV10": -5.39, "optB88-vdW": -5.09, "rev-vdW-DF2": -4.95}, "agreement": "The slab's 3 methods with dispersion agree on the sign, and span 0.44 eV, or 8% of r²SCAN+rVV10's value."}, "held_by": "bonding of its Mo to the face's Si, bonding of its O to the face's Ti, bonding of its O to the face's Si and bonding of its Cl to the face's Ti", "shortest_distances_Å": {"its O to the face's Si": 1.83, "its O to the face's Ti": 1.85, "its Mo to the face's Si": 2.35}, "height_of_its_Mo_above_the_undisturbed_layer's_highest_heavy_atom_Å": -2.9, "bader_charge_of_the_bound_molecule_e": -2.36}, "reactions": [{"sort": "scission of its Mo–Cl bond", "equation": "MoO₂Cl₂ → MoO₂Cl* + Cl*, where the product has changes beyond this equation (1 O parted from the Mo)"}], "not_searched": ["No further reaction was searched, since in the learned potential the precursor reacts freely with the face itself."], "note_on_the_rates": "The bound precursor hardly leaves at these temperatures, so its metal is taken up however slowly it then reacts.", "rates": {"celsius": [250, 400, 550], "gas_pressure_Pa": 10, "log10_collisions_with_a_site_per_second": [4.2, 4.2, 4.1], "the_whole_molecule": {"vibrations": "estimated", "entropy_of_adsorption_J_per_mol_K_at_400_C_and_1_bar": -191, "desorption": {"log10_prefactor_per_second_at_400_C": 17.9, "arrhenius_activation_energy_eV_at_400_C": {"r²SCAN+rVV10": 5.26, "rev-vdW-DF2": 4.82, "optB88-vdW": 4.96}, "log10_rate_constant_per_second": {"r²SCAN+rVV10": [-32.8, -21.5, -14.3], "rev-vdW-DF2": [-28.6, -18.2, -11.7], "optB88-vdW": [-30.0, -19.3, -12.5], "spread": [4.2, 3.3, 2.6]}}, "log10_share_of_sites_taken_if_it_did_not_react": {"r²SCAN+rVV10": [0.0, 0.0, 0.0], "rev-vdW-DF2": [0.0, 0.0, 0.0], "optB88-vdW": [0.0, 0.0, 0.0], "spread": [0.0, 0.0, 0.0]}}, "reactions": [{"equation": "MoO₂Cl₂ → MoO₂Cl* + Cl*, where the product has changes beyond this equation (1 O parted from the Mo)"}]}}, "on_the_layer_with_one_molecule_missing": {"the_layer_alone": {"room_above_the_roomiest_site_Å": 6.0, "work_function_eV": 3.16, "dipole_e_Å": 0.63}, "binding": {"value": {"quantity": "adsorption energy of the whole precursor, which is negative where it binds", "eV": {"r²SCAN+rVV10": -5.78, "optB88-vdW": -5.48, "rev-vdW-DF2": -5.4}, "agreement": "The slab's 3 methods with dispersion agree on the sign, and span 0.38 eV, or 7% of r²SCAN+rVV10's value."}, "held_by": "bonding of its Mo to the face's Si, bonding of its O to the face's Ti, bonding of its O to the face's Si and bonding of its Cl to the face's Ti", "shortest_distances_Å": {"its Mo to the face's Si": 2.37, "its O to the face's Ti": 1.87}, "height_of_its_Mo_above_the_undisturbed_layer's_highest_heavy_atom_Å": -2.9, "bader_charge_of_the_bound_molecule_e": -2.78}, "reactions": [{"sort": "scission of its Mo–Cl bond", "equation": "MoO₂Cl₂ → MoO₂Cl* + Cl*, where the product has changes beyond this equation (1 more Cl parted from the Mo)", "outcome": "No barrier to the change of bonds was calculated, since in the learned potential this path's top lay over 0.4 eV under the gas, and the precursor didn't stay whole at its start.", "doubts": ["Some of these results are doubtful; see the notes after them."], "values": [{"quantity": "reaction energy with all the products on the surface, from the layer and the gas apart", "eV": {"r²SCAN+rVV10": -6.59, "optB88-vdW": -6.39, "rev-vdW-DF2": -6.24}, "agreement": "The slab's 3 methods with dispersion agree on the sign, and span 0.35 eV, or 5% of r²SCAN+rVV10's value."}], "states": [{"state": "the products on the surface", "energy_eV": -6.59, "lengths_Å": {"Mo119–Cl122": 4.34, "Cl122–Ti73": 2.27}, "height_of_its_Mo_above_the_undisturbed_layer's_highest_heavy_atom_Å": -3.0, "other_changes_among_the_surface's_own_bonds": "Si88–Si90 formed", "bonded_neighbours_Å": {"Ti73": "Cl122 2.27, 8 Si at 2.65 to 2.87", "Mo119": "O120 1.91, O121 1.91, Si89 2.34, Si85 2.35", "Cl122": "Ti73 2.27"}, "bader_charges_e": {"Ti73": 1.41, "Mo119": 0.78, "Cl122": -0.64}, "work_function_eV": 3.99, "dipole_e_Å": -0.1}], "positions_Å": {"the products on the surface": "Ti73 0.54 2.34 12.57; Ti75 -3.16 5.41 12.66; Ti77 4.83 3.85 12.53; Ti78 -3.98 0.83 12.64; Si85 -5.06 3.25 12.39; Si89 -2.10 2.97 12.40; Mo119 -3.57 3.10 14.21; O120 -3.90 1.24 14.45; O121 -3.39 4.99 14.46; Cl122 0.65 2.34 14.83; Cl123 -7.63 3.85 14.84"}, "notes_on_the_results": {"doubts": ["Bonds that the equation doesn't show have changed in the products on the surface (Mo119–Cl123 parted), and its energy includes that."]}}, {"sort": "the reaction of a pose as DFT relaxed it", "equation": "MoO₂Cl₂ → its products* (Mo–Cl parted)", "outcome": "A pose that the learned potential had reached from the gas, with springs keeping the precursor whole, reacted as DFT relaxed it. No barrier before that pose was searched for.", "values": [{"quantity": "reaction energy with all the products on the surface, from the layer and the gas apart", "eV": {"r²SCAN+rVV10": -5.53, "optB88-vdW": -5.33, "rev-vdW-DF2": -5.21}, "agreement": "The slab's 3 methods with dispersion agree on the sign, and span 0.32 eV, or 6% of r²SCAN+rVV10's value."}], "states": [{"state": "the products on the surface", "energy_eV": -5.53, "height_of_its_Mo_above_the_undisturbed_layer's_highest_heavy_atom_Å": -2.7, "other_changes_among_the_surface's_own_bonds": "Si88–Si90 formed", "bonded_neighbours_Å": {"Mo119": "O120 1.71, O121 1.91, Si85 2.39, Si89 2.76, Cl123 2.45"}, "bader_charges_e": {"Mo119": 1.43}, "work_function_eV": 3.93, "dipole_e_Å": -0.05}]}], "not_searched": ["No further reaction was searched, since in the learned potential the precursor reacts freely with the face itself."], "note_on_the_rates": "The bound precursor hardly leaves at these temperatures, so its metal is taken up however slowly it then reacts.", "rates": {"celsius": [250, 400, 550], "gas_pressure_Pa": 10, "log10_collisions_with_a_site_per_second": [4.2, 4.2, 4.1], "the_whole_molecule": {"vibrations": "estimated", "entropy_of_adsorption_J_per_mol_K_at_400_C_and_1_bar": -191, "desorption": {"log10_prefactor_per_second_at_400_C": 17.9, "arrhenius_activation_energy_eV_at_400_C": {"r²SCAN+rVV10": 5.65, "rev-vdW-DF2": 5.27, "optB88-vdW": 5.35}, "log10_rate_constant_per_second": {"r²SCAN+rVV10": [-36.6, -24.4, -16.7], "rev-vdW-DF2": [-32.9, -21.6, -14.4], "optB88-vdW": [-33.7, -22.2, -14.9], "spread": [3.7, 2.8, 2.3]}}, "log10_share_of_sites_taken_if_it_did_not_react": {"r²SCAN+rVV10": [0.0, 0.0, 0.0], "rev-vdW-DF2": [0.0, 0.0, 0.0], "optB88-vdW": [0.0, 0.0, 0.0], "spread": [0.0, 0.0, 0.0]}}, "reactions": [{"equation": "MoO₂Cl₂ → MoO₂Cl* + Cl*, where the product has changes beyond this equation (1 more Cl parted from the Mo)", "note": "No barrier was found on the path to its product, so its rate is an upper limit.", "vibrations": "from the clean face and estimated", "log10_chance_that_a_colliding_molecule_reacts_before_it_leaves": {"r²SCAN+rVV10": [0.0, 0.0, 0.0], "rev-vdW-DF2": [0.0, 0.0, 0.0], "optB88-vdW": [0.0, 0.0, 0.0], "spread": [0.0, 0.0, 0.0]}, "log10_rate_per_site_per_second_if_it_were_the_only_reaction": {"r²SCAN+rVV10": [4.2, 4.2, 4.1], "rev-vdW-DF2": [4.2, 4.2, 4.1], "optB88-vdW": [4.2, 4.2, 4.1], "spread": [0.0, 0.0, 0.0]}}, {"equation": "MoO₂Cl₂ → its products* (Mo–Cl parted)", "note": "No barrier was found on the path to its product. By r²SCAN+rVV10 at 250 °C its product mostly falls back, so its rate rests on the assumed further step, and would be higher if that is quicker.", "vibrations": "estimated", "log10_rate_per_site_per_second_if_it_were_the_only_reaction": {"r²SCAN+rVV10": [-2.4, -1.9, -1.5], "rev-vdW-DF2": [-1.8, -1.4, -1.1], "optB88-vdW": [-1.5, -1.1, -0.9], "spread": [0.9, 0.8, 0.6]}}]}}, "notes_on_the_results": {"doubts": ["This four-layer slab takes a slight (2×1) distortion, which is calculated and not a measured one."]}, "run_times": ["annealing of the layer with the learned potential PET-MAD and D3(BJ), 2 runs (118 to 140 atoms): 194 to 233 s each on 16 vCPUs (AMD EPYC, Intel Xeon).", "search for the precursor's poses on the layer with the learned potential PET-MAD and D3(BJ), 2 runs (123 to 145 atoms): 385 to 672 s each on 16 vCPUs (AMD EPYC).", "search for the precursor's reaction in the layer with the learned potential PET-MAD and D3(BJ), 2 runs (123 to 145 atoms): 1,550 to 1,702 s each on 16 vCPUs (AMD EPYC).", "r²SCAN+rVV10 relaxation of a molecule in the DFT code, with the learned potential PET-MAD choosing the steps (5 atoms): 22 s on 8 vCPUs (AMD EPYC).", "r²SCAN+rVV10 single point of a molecule in the DFT code, with a search for lower electronic states (5 atoms): 33 s on 8 vCPUs (AMD EPYC).", "r²SCAN+rVV10 relaxation, with the learned potential PET-MAD choosing the steps, 10 runs (118 to 145 atoms): 52 to 452 s each on 16 vCPUs (AMD EPYC, Intel Xeon).", "anneals by molecular dynamics, and relaxations with a learned potential, and not DFT, 3 runs (123 to 145 atoms): 123 to 142 s each on one shared H100.", "r²SCAN+rVV10 single point, with a search for lower electronic states, 8 runs (118 to 145 atoms): 555 to 1,142 s each on 16 vCPUs (AMD EPYC).", "r²SCAN+rVV10 search for a saddle in the DFT code, with the learned potential PET-MAD choosing the steps (145 atoms): 1,000 s on 16 vCPUs (AMD EPYC).", "rev-vdW-DF2 single point, with a search for lower electronic states, 8 runs (118 to 145 atoms): 233 to 347 s each on 16 vCPUs (AMD EPYC).", "optB88-vdW single point, with a search for lower electronic states, 8 runs (118 to 145 atoms): 281 to 560 s each on 16 vCPUs (AMD EPYC, Intel Xeon).", "rev-vdW-DF2 single point of a molecule in the DFT code, with a search for lower electronic states (5 atoms): 16 s on 8 vCPUs (AMD EPYC).", "optB88-vdW single point of a molecule in the DFT code, with a search for lower electronic states (5 atoms): 15 s on 8 vCPUs (AMD EPYC)."]}